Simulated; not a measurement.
{"material": "BaTiO₃/SrSnO₃ on PrScO₃(001)", "family": "junctions of perovskite oxides", "design": {"substrate": "PrScO3", "face": "001", "first": "BaTiO3", "second": "SrSnO3"}, "junction": "BaTiO₃/SrSnO₃ on PrScO₃(001)", "structure": "perovskite", "substrate": "PrScO₃", "face": "(001)", "method": {"program": "dft", "version": "0.2.0 for most permittivities and relaxations of superlattices", "settings": "PAW at 520 eV. Each layer is relaxed in r²SCAN as a strained bulk crystal. Its band edges are those of a dielectric-dependent hybrid, which is PBE0 with its share of exact exchange set once to the inverse of the layer's electronic permittivity in r²SCAN. r²SCAN adds the shifts from a finer k-mesh and from spin–orbit coupling. The potentials at the atoms of an r²SCAN superlattice line up the two layers, whose middles are held while the interfaces relax, and the barriers are the mean of its two interfaces'."}, "check_against_measurements": {"summary": "The barrier for holes was compared with five measured junctions (Schafranek et al., 2011; Treske et al., 2015; Baniecki et al., 2017; Kim et al., 2019; Hoffmann et al., 2026), which are too few for a verdict. Two of the five are photoemission values that their authors think 0.3 and 0.4 eV too small, and two more junctions were left out since laboratories disagree. Its mean error was 0.58 eV in a value, more than the measured values' mean size of 0.34 eV, and 0.43 eV in a change between two junctions, which beats predicting no change (0.73 eV) only through one of the five. Two barriers calculated as 1.1 eV were measured as 0.16 and 0.30 eV, and one calculated as −0.54 eV as 0.15 eV. HSE06, which hadn't been chosen beforehand, did better on the same five, with 0.37 eV in a value and 0.16 eV in a change. The barrier for electrons did worse than predicting no change, with a mean error of 1.2 eV on six junctions, whose values were derived from valence offsets and gaps, or from tunnelling fits that their authors call underestimates (Kim et al., 2017 and 2019; Cho et al., 2021). Alloys and the gaps are unchecked.", "properties": {"barrier for holes": {"bar": "missed, with too few cases, an error in a change of 0.43 eV, against a bar of 0.35 and 0.73 for predicting no change, and an error in a value of 0.58 eV, against a bar of 0.17", "least_change_taken_as_resolved": "0.75 eV"}}, "failed": {"barrier for electrons": "an error in a change of 0.83 eV, against a bar of 0.13 and 0.27 for predicting no change"}}, "warnings": "An alloy is one small ordered cell, the interfaces are undoped, and the atoms don't vibrate. Whether a layer could be grown, or would relax its strain, separate or take another structure, is untested. Each bulk layer keeps a centre of inversion, so a ferroelectric is calculated unpolarised. The superlattice's free planes can polarise. In five junctions with a titanate, barring their moves in the plane changed the r²SCAN line-up by up to 0.05 eV. Relaxed in the DFT code's r²SCAN, eleven alloys' lattice constants lay from 0.1% below to 0.8% above the interpolated ones, so an alloy's strains can be out by that much. Two B cations in equal amounts are in rock-salt order, whose gap may be far from a random alloy's. The layers share an AO plane at one interface and a BO₂ plane at the other, and the barriers are the mean of the two. Those planes leave no charge even where the cations' valences differ, so any electron gas is left out.", "definitions": "The barrier for electrons is the second layer's conduction edge less the first's, and that for holes is the first's valence edge less the second's. Of the four methods, the last is the result, and the only one that the check against measurements speaks of. The substrate only sets the lattice in the plane. Strain is positive under tension, against a lattice that in an alloy is interpolated linearly between calculated ones.", "barriers_from_the_first_layer_into_the_second_eV": {"r²SCAN": {"electrons": 0.186, "holes": 0.378}, "HSE06": {"electrons": -0.054, "holes": 0.482}, "dielectric-dependent hybrid": {"electrons": 0.195, "holes": 0.995}, "that hybrid with spin–orbit coupling": {"electrons": 0.203, "holes": 1.001}}, "calculated_alignment": "straddling (type I)", "layers": [{"material": "BaTiO₃", "is_an_ordered_model_of_an_alloy": false, "strains_along_the_cell_vectors_in_the_plane_percent": [1.04, 1.04], "principal_strains_in_the_plane_percent": [1.04, 1.04], "strain_along_the_growth_percent": -0.73, "mean_bonds_A": {"Ti–O": 2.006}, "mean_B_O_B_angles_degrees": {"in the plane": 180.0, "across the plane": 180.0}, "electronic_permittivity_r2scan": 6.06, "share_of_exact_exchange": 0.165, "orbitals_of_the_edges_r2scan": {"valence": {"O 2p": 0.999}, "conduction": {"Ti 3d": 1.0}}, "gap_eV": {"r²SCAN": 2.103, "HSE06": 3.154, "dielectric-dependent hybrid": 3.136, "that hybrid with spin–orbit coupling": 3.127}, "structure_before_relaxing_A": {"symbols": ["O", "O", "O", "O", "O", "O", "O", "O", "O", "O", "O", "O", "Ti", "Ti", "Ti", "Ti", "Ba", "Ba", "Ba", "Ba"], "cell": [[5.708, 0.0, 0.0], [0.0, 5.708, 0.0], [0.0, 0.0, 7.938357]], "positions": [[1.2843, 1.5697, -0.198481], [4.1383, 1.2843, 0.198481], [1.5697, 4.4237, -0.198481], [4.4237, 4.1383, 0.198481], [0.285368, 0.0, 1.984589], [2.568632, 2.854, 1.984589], [1.2843, 1.5697, 4.16766], [4.1383, 1.2843, 3.770697], [1.5697, 4.4237, 4.16766], [4.4237, 4.1383, 3.770697], [-0.285368, 0.0, 5.953768], [3.139368, 2.854, 5.953768], [0.0, 0.0, 0.0], [2.854, 2.854, 0.0], [0.0, 0.0, 3.969178], [2.854, 2.854, 3.969178], [2.854, 0.0, 1.984589], [0.0, 2.854, 1.984589], [2.854, 0.0, 5.953768], [0.0, 2.854, 5.953768]]}, "structure_after_relaxing_A": {"symbols": ["O", "O", "O", "O", "O", "O", "O", "O", "O", "O", "O", "O", "Ti", "Ti", "Ti", "Ti", "Ba", "Ba", "Ba", "Ba"], "cell": [[5.708, 0.0, 0.0], [0.0, 5.708, 0.0], [0.0, 0.0, 7.929431]], "positions": [[1.426964, 1.427024, 7.929335], [4.280964, 1.426976, 9.6e-05], [1.427036, 4.281024, 7.929335], [4.281036, 4.280976, 9.6e-05], [0.000145, -2.1e-05, 1.982358], [2.853855, 2.853979, 1.982358], [1.426964, 1.427024, 3.964812], [4.280964, 1.426976, 3.96462], [1.427036, 4.281024, 3.964812], [4.281036, 4.280976, 3.96462], [5.707855, 2.1e-05, 5.947074], [2.854145, 2.854021, 5.947074], [-0.0, -0.0, 0.0], [2.854, 2.854, 0.0], [-0.0, -0.0, 3.964716], [2.854, 2.854, 3.964716], [2.853994, -2e-05, 1.982358], [6e-06, 2.85398, 1.982358], [2.854006, 2e-05, 5.947074], [-6e-06, 2.85402, 5.947074]]}}, {"material": "SrSnO₃", "is_an_ordered_model_of_an_alloy": false, "strains_along_the_cell_vectors_in_the_plane_percent": [-0.26, -0.26], "principal_strains_in_the_plane_percent": [-0.26, -0.26], "strain_along_the_growth_percent": 0.15, "mean_bonds_A": {"Sn–O": 2.058}, "mean_B_O_B_angles_degrees": {"in the plane": 158.0, "across the plane": 158.5}, "electronic_permittivity_r2scan": 3.97, "share_of_exact_exchange": 0.252, "orbitals_of_the_edges_r2scan": {"valence": {"O 2p": 0.992, "Sr 4p": 0.006}, "conduction": {"O 2s": 0.238, "O 2p": 0.206, "Sn 5s": 0.457, "Sr 4s": 0.008, "Sr 5s": 0.092}}, "gap_eV": {"r²SCAN": 2.667, "HSE06": 3.582, "dielectric-dependent hybrid": 4.326, "that hybrid with spin–orbit coupling": 4.331}, "structure_before_relaxing_A": {"symbols": ["O", "O", "O", "O", "O", "O", "O", "O", "O", "O", "O", "O", "Sn", "Sn", "Sn", "Sn", "Sr", "Sr", "Sr", "Sr"], "cell": [[5.708, 0.0, 0.0], [0.0, 5.708, 0.0], [0.0, 0.0, 8.106755]], "positions": [[1.2843, 1.5697, -0.202657], [4.1383, 1.2843, 0.202657], [1.5697, 4.4237, -0.202657], [4.4237, 4.1383, 0.202657], [0.285416, 0.0, 2.026689], [2.568584, 2.854, 2.026689], [1.2843, 1.5697, 4.256035], [4.1383, 1.2843, 3.85072], [1.5697, 4.4237, 4.256035], [4.4237, 4.1383, 3.85072], [-0.285416, 0.0, 6.080067], [3.139416, 2.854, 6.080067], [0.0, 0.0, 0.0], [2.854, 2.854, 0.0], [0.0, 0.0, 4.053378], [2.854, 2.854, 4.053378], [2.854, 0.0, 2.026689], [0.0, 2.854, 2.026689], [2.854, 0.0, 6.080067], [0.0, 2.854, 6.080067]]}, "structure_after_relaxing_A": {"symbols": ["O", "O", "O", "O", "O", "O", "O", "O", "O", "O", "O", "O", "Sn", "Sn", "Sn", "Sn", "Sr", "Sr", "Sr", "Sr"], "cell": [[5.708, 0.0, 0.0], [0.0, 5.708, 0.0], [0.0, 0.0, 8.106422]], "positions": [[1.233996, 1.618288, 7.82329], [4.087996, 1.235712, 0.283132], [1.620004, 4.472288, 7.82329], [4.474004, 4.089712, 0.283132], [0.377557, 0.073893, 2.026605], [2.476443, 2.927893, 2.026605], [1.233996, 1.618288, 4.336343], [4.087996, 1.235712, 3.770079], [1.620004, 4.472288, 4.336343], [4.474004, 4.089712, 3.770079], [5.330443, -0.073893, 6.079816], [3.231557, 2.780107, 6.079816], [0.0, 0.0, -0.0], [2.854, 2.854, -0.0], [0.0, 0.0, 4.053211], [2.854, 2.854, 4.053211], [2.884864, -0.151846, 2.026605], [-0.030864, 2.702154, 2.026605], [2.823136, 0.151846, 6.079816], [0.030864, 3.005846, 6.079816]]}}], "superlattice": {"thicknesses_A": {"BaTiO₃": 21.8, "SrSnO₃": 26.3}, "atoms_held": [1, 3, 6, 8, 11, 14, 17, 20, 23, 26, 29, 31, 34, 36, 39, 42, 45, 48, 51, 53, 56, 59, 63, 66, 70, 73, 76, 79, 82, 85, 89, 92, 95, 98, 102, 105, 108, 111, 115, 118], "structure_before_relaxing_A": {"symbols": ["O", "O", "O", "O", "O", "O", "O", "O", "O", "O", "O", "O", "O", "O", "O", "O", "O", "O", "O", "O", "O", "O", "O", "O", "O", "O", "O", "O", "O", "O", "O", "O", "O", "Ti", "Ti", "Ti", "Ti", "Ti", "Ti", "Ti", "Ti", "Ti", "Ti", "Ti", "Ba", "Ba", "Ba", "Ba", "Ba", "Ba", "Ba", "Ba", "Ba", "Ba", "Ba", "O", "O", "O", "O", "O", "O", "O", "O", "O", "O", "O", "O", "O", "O", "O", "O", "O", "O", "O", "O", "O", "O", "O", "O", "O", "O", "O", "O", "O", "O", "O", "O", "O", "O", "O", "O", "O", "O", "O", "Sn", "Sn", "Sn", "Sn", "Sn", "Sn", "Sn", "Sn", "Sn", "Sn", "Sn", "Sn", "Sn", "Sr", "Sr", "Sr", "Sr", "Sr", "Sr", "Sr", "Sr", "Sr", "Sr", "Sr", "Sr", "Sr"], "cell": [[5.708, 0.0, 0.0], [0.0, 5.708, 0.0], [0.0, 0.0, 48.151807]], "positions": [[1.426964, 1.427024, 48.15171], [1.426964, 1.427024, 7.929335], [1.426964, 1.427024, 15.858766], [4.280964, 1.426976, 7.929527], [4.280964, 1.426976, 15.858958], [1.427036, 4.281024, 48.15171], [1.427036, 4.281024, 7.929335], [1.427036, 4.281024, 15.858766], [4.281036, 4.280976, 7.929527], [4.281036, 4.280976, 15.858958], [0.000145, 5.707979, 1.982358], [0.000145, 5.707979, 9.911789], [0.000145, 5.707979, 17.84122], [2.853855, 2.853979, 1.982358], [2.853855, 2.853979, 9.911789], [2.853855, 2.853979, 17.84122], [1.426964, 1.427024, 3.964812], [1.426964, 1.427024, 11.894243], [1.426964, 1.427024, 19.823674], [4.280964, 1.426976, 3.96462], [4.280964, 1.426976, 11.894051], [4.280964, 1.426976, 19.823482], [1.427036, 4.281024, 3.964812], [1.427036, 4.281024, 11.894243], [1.427036, 4.281024, 19.823674], [4.281036, 4.280976, 3.96462], [4.281036, 4.280976, 11.894051], [4.281036, 4.280976, 19.823482], [5.707855, 2.1e-05, 5.947074], [5.707855, 2.1e-05, 13.876505], [2.854145, 2.854021, 5.947074], [2.854145, 2.854021, 13.876505], [2.854145, 2.854021, 21.805936], [0.0, 0.0, -0.0], [0.0, 0.0, 7.929431], [0.0, 0.0, 15.858862], [2.854, 2.854, 7.929431], [2.854, 2.854, 15.858862], [0.0, 0.0, 3.964716], [0.0, 0.0, 11.894147], [0.0, 0.0, 19.823578], [2.854, 2.854, 3.964716], [2.854, 2.854, 11.894147], [2.854, 2.854, 19.823578], [2.853994, 5.70798, 1.982358], [2.853994, 5.70798, 9.911789], [2.853994, 5.70798, 17.84122], [6e-06, 2.85398, 1.982358], [6e-06, 2.85398, 9.911789], [6e-06, 2.85398, 17.84122], [2.854006, 2e-05, 5.947074], [2.854006, 2e-05, 13.876505], [5.707994, 2.85402, 5.947074], [5.707994, 2.85402, 13.876505], [5.707994, 2.85402, 21.805936], [1.233996, 1.618288, 23.549409], [1.233996, 1.618288, 31.655831], [1.233996, 1.618288, 39.762253], [4.087996, 1.235712, 24.115673], [4.087996, 1.235712, 32.222095], [4.087996, 1.235712, 40.328517], [4.087996, 1.235712, 0.283132], [1.620004, 4.472288, 23.549409], [1.620004, 4.472288, 31.655831], [1.620004, 4.472288, 39.762253], [4.474004, 4.089712, 24.115673], [4.474004, 4.089712, 32.222095], [4.474004, 4.089712, 40.328517], [4.474004, 4.089712, 0.283132], [0.377557, 0.073893, 25.859146], [0.377557, 0.073893, 33.965568], [0.377557, 0.073893, 42.07199], [2.476443, 2.927893, 25.859146], [2.476443, 2.927893, 33.965568], [2.476443, 2.927893, 42.07199], [1.233996, 1.618288, 28.168884], [1.233996, 1.618288, 36.275306], [1.233996, 1.618288, 44.381728], [4.087996, 1.235712, 27.60262], [4.087996, 1.235712, 35.709042], [4.087996, 1.235712, 43.815464], [1.620004, 4.472288, 28.168884], [1.620004, 4.472288, 36.275306], [1.620004, 4.472288, 44.381728], [4.474004, 4.089712, 27.60262], [4.474004, 4.089712, 35.709042], [4.474004, 4.089712, 43.815464], [5.330443, 5.634107, 21.805935], [5.330443, 5.634107, 29.912357], [5.330443, 5.634107, 38.018779], [5.330443, 5.634107, 46.125201], [3.231557, 2.780107, 29.912357], [3.231557, 2.780107, 38.018779], [3.231557, 2.780107, 46.125201], [0.0, 0.0, 23.832541], [0.0, 0.0, 31.938963], [0.0, 0.0, 40.045385], [2.854, 2.854, 23.832541], [2.854, 2.854, 31.938963], [2.854, 2.854, 40.045385], [2.854, 2.854, 0.0], [0.0, 0.0, 27.885752], [0.0, 0.0, 35.992174], [0.0, 0.0, 44.098596], [2.854, 2.854, 27.885752], [2.854, 2.854, 35.992174], [2.854, 2.854, 44.098596], [2.884864, 5.556154, 25.859146], [2.884864, 5.556154, 33.965568], [2.884864, 5.556154, 42.07199], [5.677136, 2.702154, 25.859146], [5.677136, 2.702154, 33.965568], [5.677136, 2.702154, 42.07199], [2.823136, 0.151846, 21.805935], [2.823136, 0.151846, 29.912357], [2.823136, 0.151846, 38.018779], [2.823136, 0.151846, 46.125201], [0.030864, 3.005846, 29.912357], [0.030864, 3.005846, 38.018779], [0.030864, 3.005846, 46.125201]]}, "structure_after_relaxing_A": {"symbols": ["O", "O", "O", "O", "O", "O", "O", "O", "O", "O", "O", "O", "O", "O", "O", "O", "O", "O", "O", "O", "O", "O", "O", "O", "O", "O", "O", "O", "O", "O", "O", "O", "O", "Ti", "Ti", "Ti", "Ti", "Ti", "Ti", "Ti", "Ti", "Ti", "Ti", "Ti", "Ba", "Ba", "Ba", "Ba", "Ba", "Ba", "Ba", "Ba", "Ba", "Ba", "Ba", "O", "O", "O", "O", "O", "O", "O", "O", "O", "O", "O", "O", "O", "O", "O", "O", "O", "O", "O", "O", "O", "O", "O", "O", "O", "O", "O", "O", "O", "O", "O", "O", "O", "O", "O", "O", "O", "O", "O", "Sn", "Sn", "Sn", "Sn", "Sn", "Sn", "Sn", "Sn", "Sn", "Sn", "Sn", "Sn", "Sn", "Sr", "Sr", "Sr", "Sr", "Sr", "Sr", "Sr", "Sr", "Sr", "Sr", "Sr", "Sr", "Sr"], "cell": [[5.708, 0.0, 0.0], [0.0, 5.708, 0.0], [0.0, 0.0, 48.151807]], "positions": [[1.400811, 1.394285, 47.968529], [1.426964, 1.427024, 7.929335], [1.361212, 1.397428, 15.861057], [4.280964, 1.426976, 7.929527], [4.216715, 1.461855, 15.873798], [1.395835, 4.317643, 47.9655], [1.427036, 4.281024, 7.929335], [1.361658, 4.315486, 15.857952], [4.281036, 4.280976, 7.929527], [4.219205, 4.250302, 15.871682], [0.054193, 5.691968, 1.979485], [0.000145, 5.707979, 9.911789], [-0.017493, 5.703271, 17.854892], [2.798486, 2.828951, 2.009183], [2.853855, 2.853979, 9.911789], [2.790724, 2.85944, 17.842675], [1.398587, 1.372236, 3.982317], [1.426964, 1.427024, 11.894243], [1.385175, 1.374099, 19.879003], [4.316002, 1.365681, 3.947624], [4.280964, 1.426976, 11.894051], [4.227376, 1.463817, 19.781041], [1.456985, 4.224907, 3.984745], [1.427036, 4.281024, 11.894243], [1.373284, 4.326126, 19.888787], [4.245428, 4.219657, 3.95073], [4.281036, 4.280976, 11.894051], [4.196609, 4.270983, 19.806316], [5.702094, -0.018037, 5.963577], [5.707855, 2.1e-05, 13.876505], [2.859859, 2.835719, 5.951027], [2.854145, 2.854021, 13.876505], [2.936104, 2.798384, 21.772627], [-0.037298, 0.022741, -0.086496], [0.0, 0.0, 7.929431], [0.130924, -0.001544, 15.864687], [2.854, 2.854, 7.929431], [2.981949, 2.853948, 15.869379], [0.006838, 0.135101, 3.938582], [0.0, 0.0, 11.894147], [0.122148, 0.008113, 19.835159], [2.844094, 2.988259, 3.984124], [2.854, 2.854, 11.894147], [2.995955, 2.861049, 19.829965], [2.848604, 5.737163, 1.980246], [2.853994, 5.70798, 9.911789], [2.900248, 5.710863, 17.844432], [-0.002222, 2.894223, 1.981046], [6e-06, 2.85398, 9.911789], [0.052023, 2.856636, 17.847894], [2.856609, 0.026616, 5.964398], [2.854006, 2e-05, 13.876505], [5.70457, 2.878621, 5.964247], [5.707994, 2.85402, 13.876505], [5.738266, 2.877091, 21.77837], [1.248133, 1.601156, 23.744429], [1.233996, 1.618288, 31.655831], [1.231314, 1.617927, 39.76734], [4.097485, 1.224502, 24.010669], [4.087996, 1.235712, 32.222095], [4.084092, 1.228677, 40.326184], [4.335945, 1.408683, 0.020468], [1.673031, 4.507604, 23.613232], [1.620004, 4.472288, 31.655831], [1.622679, 4.471718, 39.765304], [4.480871, 4.07888, 24.046689], [4.474004, 4.089712, 32.222095], [4.477529, 4.082176, 40.325406], [4.308259, 4.333934, 0.015983], [0.323733, 0.022067, 25.874156], [0.377557, 0.073893, 33.965568], [0.358335, 0.061257, 42.067051], [2.529432, 2.945038, 25.872728], [2.476443, 2.927893, 33.965568], [2.49565, 2.920464, 42.063403], [1.224701, 1.626214, 28.14328], [1.233996, 1.618288, 36.275306], [1.190853, 1.647775, 44.330798], [4.077512, 1.22533, 27.609194], [4.087996, 1.235712, 35.709042], [4.059707, 1.190941, 43.869053], [1.625257, 4.477315, 28.172281], [1.620004, 4.472288, 36.275306], [1.657102, 4.498393, 44.340172], [4.489341, 4.071738, 27.643732], [4.474004, 4.089712, 35.709042], [4.501666, 4.051535, 43.877429], [5.509519, 5.712741, 21.769905], [5.332715, 5.643023, 29.918842], [5.330443, 5.634107, 38.018779], [5.479524, 5.680641, 46.1454], [3.227046, 2.770504, 29.918685], [3.231557, 2.780107, 38.018779], [3.13616, 2.800757, 46.096329], [0.024031, -0.02013, 23.841197], [0.0, 0.0, 31.938963], [-0.00241, -0.003466, 40.042269], [2.847603, 2.844561, 23.845679], [2.854, 2.854, 31.938963], [2.856721, 2.850911, 40.03927], [2.855505, 2.868799, -0.047173], [-0.007185, -0.004321, 27.896581], [0.0, 0.0, 35.992174], [0.012825, -0.014502, 44.095048], [2.859973, 2.857567, 27.896539], [2.854, 2.854, 35.992174], [2.840083, 2.836771, 44.08242], [2.867094, 5.581406, 25.834314], [2.884864, 5.556154, 33.965568], [2.8803, 5.550578, 42.075302], [5.692503, 2.708546, 25.875592], [5.677136, 2.702154, 33.965568], [5.680594, 2.696836, 42.07776], [2.903456, 0.04691, 21.730991], [2.823826, 0.152009, 29.912528], [2.823136, 0.151846, 38.018779], [2.857754, 0.062203, 46.163493], [0.030376, 3.003783, 29.911333], [0.030864, 3.005846, 38.018779], [-0.003215, 2.923321, 46.164255]]}}, "run_times": ["r²SCAN relaxation of a strained layer in the DFT code, 4 runs (20 atoms): 21 to 45 s each on 16 vCPUs (AMD EPYC, Intel Xeon).", "r²SCAN bands and permittivity of a strained layer in the DFT code, 2 runs (20 atoms): 48 to 55 s each on 16 vCPUs (AMD EPYC).", "r²SCAN, HSE06, dielectric-dependent hybrid and spin–orbit levels of a strained layer in the DFT code, 2 runs (20 atoms): 100 to 312 s each on 16 vCPUs (AMD EPYC, Intel Xeon).", "r²SCAN relaxation of the superlattice (120 atoms): 236 s on 16 vCPUs (AMD EPYC)."]}